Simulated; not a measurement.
{"property": "how strain changes a hop's barrier", "host": "θ-Al2O3", "formula": "Al2O3", "defect": "an interstitial Ge", "symbol": "Ge_i", "method": "Plane-wave PAW DFT, in a supercell of 190 sites with one k-point away from Γ, Gaussian smearing of 0.01 eV and no symmetry, at 0 K and without vibrations, dispersion or spin–orbit coupling. The starts are the lowest form and the highest saddle of the lowest path for long-range travel that a search with elastic bands had found in r²SCAN, without strain and with an older build. r²SCAN relaxed the atoms to 0.005 eV/Å without strain, and to 0.01 at each strain of the series. The saddle, to twice those forces, came from a minimum-mode search that tested its curvature and order once but not its ends, and was mostly followed by relaxations across that mode and our own Newton steps along it. HSE06 and PBEsol each moved the atoms again, without strain. Each method has its own lattice and elastic constants, and its cutoff's middle is 570 eV in r²SCAN, 510 eV in HSE06 and 510 eV in PBEsol. Each relaxed cell was searched for lower electronic states. A strained one starts from the unstrained structure and magnetic order, so another form may come lower under strain. Dipoles come from the stress less the perfect supercell's, averaged over the defect's own symmetry.", "known_error": "This kind missed its check against measurements. The main methods missed five measured migration volumes, all small, by 93% of their mean size on average. Only one was in a host with a gap, germanium, where r²SCAN has the right sign but over twice the size. No saddle's anisotropy was checked. A migration volume can depend on the supercell's size, mostly in oxides and Ge. In r²SCAN a larger supercell changed 13 of 77 migration volumes by over 10% and 0.5 Å³, with a median of 19% among those. Ten of them were among the 32 in oxides, and two among the five in Ge.", "definitions": "Strain and stress are positive in tension. The conventional cell's a lies along x and its b in the plane of x and y, and tensors are listed as xx, yy, zz, yz, xz and xy. The elastic dipole is minus the formation energy's slope in the strain, with the atoms' chemical potentials fixed. The relaxation volume is that energy's slope in the pressure, where 1 Å³ is 6.24 meV/GPa. It's the crystal's change of volume at a fixed number of sites. An atom's listed neighbours are only its nearest, and may leave out bonds that are over about a tenth longer. The barrier is the saddle's energy over the lowest form's, which needn't lie beside it, and leaves out the defect's formation. The migration dipole is the saddle's less the mean over the lowest form's orientations, and a positive migration volume means that pressure raises the barrier. Under biaxial strain the crystal is a film on the named plane with a free face, and under uniaxial stress a bar along the named direction with free sides, both by linear elasticity.", "notes": ["This charge needn't be the stable one at a given Fermi level.", "Without strain, one such path runs only along one line, or any equivalent one, and the search found none as low that spreads further."], "host_crystal": {"space_group": "C2/m", "a_b_c_Å": {"r²SCAN": [11.809, 2.91, 5.621], "HSE06": [11.802, 2.908, 5.615], "PBEsol": [11.814, 2.919, 5.635]}, "β_in_r²SCAN_degrees": 104.1, "volume_per_atom_Å3": {"r²SCAN": 9.37, "HSE06": 9.35, "PBEsol": 9.42}, "bulk_modulus_GPa": {"r²SCAN": 203, "HSE06": 203, "PBEsol": 190}, "elastic_constants_in_r²SCAN_GPa": {"C11": 298, "C12": 123, "C13": 147, "C15": -30, "C22": 428, "C23": 71, "C25": 16, "C33": 444, "C35": 17, "C44": 83, "C46": 23, "C55": 113, "C66": 133}, "band_gap_eV": {"r²SCAN": 5.57, "HSE06": 6.6, "PBEsol": 4.55}, "gap_under_pressure_meV_per_GPa": {"r²SCAN": 44.9, "HSE06": 45.4, "PBEsol": 44.9}}, "lowest_form": {"charge": 0, "net_spin_μB": 0, "structure_in_r²SCAN": {"point_group_within_0.1_Å": "m", "in_words": "One Ge lies between the sites, with 1 O at 1.83 Å, 1 Al at 2.29 Å and 2 Al at 2.45 to 2.46 Å. One O has 2 Al at 1.80 Å and 1 Ge at 1.83 Å, and lies 0.64 Å from a site of O, which in the perfect crystal has 3 neighbours at a mean 1.83 Å. The host's other largest moves are Al by 0.51 Å and O by 0.34 Å.", "nearest_atoms_Å": ["O -0.80 0.00 0.45", "Ge 0.80 0.00 -0.45", "Al -0.74 1.52 1.42", "Al -0.74 -1.52 1.42", "Al -0.73 0.00 -2.14", "Al 2.52 1.37 0.64", "Al 2.52 -1.37 0.65", "O 0.68 0.01 -3.22"]}, "Bader_charges_and_volumes_in_r²SCAN": "Ge -0.15 e and 16.4 Å³; O -1.59 e and 11.2 Å³; the perfect host's Al +2.59 e and 3.3 Å³; the perfect host's O -1.73 e and 13.4 Å³", "elastic_dipole_eV": {"r²SCAN": [27.5, 11.9, 46.3, 0.0, -6.3, 0.0], "HSE06": [27.4, 11.6, 46.1, 0.0, -6.2, 0.0], "PBEsol": [25.8, 11.6, 41.8, 0.0, -5.3, 0.0]}, "relaxation_volume_Å3": {"r²SCAN": 21.6, "HSE06": 21.5, "PBEsol": 21.2}}, "saddle": {"charge": 0, "net_spin_μB": 0, "structure_in_r²SCAN": {"point_group_within_0.1_Å": "-1", "in_words": "One Ge lies between the sites, with 2 O at 1.98 Å and 2 Al at 2.27 Å. One O has 3 Al at 1.81 to 2.08 Å and 1 Ge at 1.98 Å, and lies 0.48 Å from a site of O, which in the perfect crystal has 3 neighbours at a mean 1.83 Å. The host's other largest moves are O by 0.48 Å.", "nearest_atoms_Å": ["O 0.83 -0.40 -0.36", "Ge -0.83 0.40 0.36", "Al 0.79 -1.85 -1.45", "Al 0.86 1.14 -1.57", "O -2.49 1.19 1.09", "Al 0.87 -0.28 1.71", "Al -2.53 1.07 -0.98"]}, "Bader_charges_and_volumes_in_r²SCAN": "Ge -0.16 e and 16.0 Å³; O -1.62 e and 11.8 Å³", "elastic_dipole_eV": {"r²SCAN": [28.5, 9.9, 39.9, -3.2, -4.2, -5.5], "HSE06": [28.3, 9.6, 40.8, -3.0, -4.2, -5.1], "PBEsol": [26.9, 10.0, 35.3, -3.0, -3.3, -5.5]}, "relaxation_volume_Å3": {"r²SCAN": 20.2, "HSE06": 20.3, "PBEsol": 19.9}}, "hop": {"largest_moves_between_its_ends": "Ge by (-0.3, 1.4, 0.1) Å", "barrier_eV": {"r²SCAN": 0.4, "HSE06": 0.41, "PBEsol": 0.32}, "migration_dipole_eV": {"r²SCAN": [1.0, -2.0, -6.4, -3.2, 2.1, -5.5], "HSE06": [0.9, -2.0, -5.3, -3.0, 2.0, -5.1], "PBEsol": [1.1, -1.6, -6.4, -3.0, 2.0, -5.5]}, "migration_volume_Å3": {"r²SCAN": -1.4, "HSE06": -1.2, "PBEsol": -1.3}, "slopes_of_the_barrier": {"meV_per_%_of_biaxial_strain": {"(0 0 1)": {"r²SCAN": -27, "HSE06": -19, "PBEsol": -35}}, "meV_per_%_of_strain_under_uniaxial_stress": {"[1 0 0]": {"r²SCAN": -42, "HSE06": -37, "PBEsol": -43}}}, "classical_rates_with_an_assumed_prefactor_of_1e13_per_s": {"at_400_°C": {"log10_of_hops_per_s": {"r²SCAN": 10.0, "HSE06": 9.9, "PBEsol": 10.6}, "factor_at_1_GPa_of_pressure": {"r²SCAN": 1.2, "HSE06": 1.1, "PBEsol": 1.1}, "range_of_the_methods_in_decades": 0.7}}}, "agreement_of_the_methods": "Each of the defect's volumes and slopes has 3 methods. Of the 5 that aren't close to zero, they agree on every sign, and their range is a median 14% of the largest size.", "series_in_r²SCAN": {"hydrostatic_pressure": {"volume_change_%": [-1.5, 0.0, 1.5], "pressure_GPa": [3.14, 0.0, -2.97], "lowest_form": {"change_in_formation_energy_meV": [418, 0, -406], "mean_distance_from_Ge_to_its_1_nearest_O_Å": [1.831, 1.831, 1.831]}, "saddle": {"change_in_formation_energy_meV": [390, 0, -382], "mean_distance_from_Ge_to_its_2_nearest_O_Å": [1.974, 1.979, 1.985]}, "barrier_eV": [0.372, 0.4, 0.425]}, "biaxial_strain_on_(0 0 1)": {"strain_%": [-2.0, -1.0, 0.0, 1.0, 2.0], "stress_GPa": [-8.51, -4.3, 0.0, 4.27, 8.45], "volume_change_per_unit_strain": 1.5, "lowest_form": {"change_in_formation_energy_meV": [355, 162, 0, -141, -268], "mean_distance_from_Ge_to_its_1_nearest_O_Å": [1.817, 1.823, 1.831, 1.84, 1.852]}, "saddle": {"change_in_formation_energy_meV": [380, 181, 0, -175, -353], "mean_distance_from_Ge_to_its_2_nearest_O_Å": [1.947, 1.964, 1.979, 1.994, 2.007]}, "barrier_eV": [0.425, 0.419, 0.4, 0.365, 0.314]}, "uniaxial_stress_along_[1 0 0]": {"strain_%": [-1.0, 0.0, 1.0], "stress_GPa": [-2.09, 0.0, 2.14], "volume_change_per_unit_strain": 0.45, "lowest_form": {"change_in_formation_energy_meV": [86, 0, -78], "mean_distance_from_Ge_to_its_1_nearest_O_Å": [1.831, 1.831, 1.833]}, "saddle": {"change_in_formation_energy_meV": [126, 0, -123], "mean_distance_from_Ge_to_its_2_nearest_O_Å": [1.976, 1.979, 1.983]}, "barrier_eV": [0.44, 0.4, 0.355]}}, "run_times": ["r²SCAN relaxation and search for lower states of the perfect supercell, in the DFT code (190 atoms): 121 s on 8 vCPUs (AMD EPYC).", "r²SCAN relaxation and search for lower states, in the DFT code (191 atoms): 616 s on 8 vCPUs (Intel Xeon).", "r²SCAN relaxations and searches for lower states under strain of the perfect supercell, in the DFT code, 3 runs (190 atoms): 175 to 450 s each on 8 vCPUs (AMD EPYC).", "r²SCAN relaxations and searches for lower states under strain, in the DFT code (191 atoms): 1,578 s on 8 vCPUs (AMD EPYC).", "r²SCAN saddle search and search for lower states, in the DFT code (191 atoms): 535 s on 8 vCPUs (AMD EPYC).", "r²SCAN saddle searches and searches for lower states under strain, in the DFT code (191 atoms): 2,541 s on 8 vCPUs (Intel Xeon).", "HSE06 relaxation and search for lower states of the perfect supercell, in the DFT code (190 atoms): 25 s on one H200.", "HSE06 relaxation and search for lower states, in the DFT code (191 atoms): 3,558 s on 8 vCPUs (Intel Xeon).", "HSE06 saddle search and search for lower states, in the DFT code (191 atoms): 1,245 s on 8 vCPUs (Intel Xeon).", "PBEsol relaxation and search for lower states of the perfect supercell, in the DFT code (190 atoms): 55 s on 8 vCPUs (AMD EPYC).", "PBEsol relaxation and search for lower states, in the DFT code (191 atoms): 131 s on 8 vCPUs (Intel Xeon).", "PBEsol saddle search and search for lower states, in the DFT code (191 atoms): 136 s on 8 vCPUs (Intel Xeon)."]}